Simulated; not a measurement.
{"material": "amorphous SiO₂/largely crystalline HfO₂ with an oxide layer of 75% Dy and 25% Tl", "family": "dipole layers between amorphous silica and largely crystalline hafnia", "design": {"dopant": "Tl", "codopant": "Dy", "share": 75}, "added_cations_1e14_per_cm2": {"Dy": 5.44, "Tl": 1.81}, "method": "Learned potentials made this structure. NEP89 quenched the two films, and PET-MAD relaxed them, and then, with every mass set to 25 u, melted the middle of the stack at 5000 K, held it at 3200 K for 4.5 ps, cooled it to 1400 K in 9 ps and then to 100 K, and relaxed it. r²SCAN in our DFT code at 500 eV (PAW, Γ point, dipole correction) then relaxed it for up to 12 steps, towards 0.12 eV/Å. Atoms tagged 0 stayed where the potentials put them, and those tagged 2 moved as one body. The undoped stacks' and crystalline oxides' values were calculated beforehand in our DFT code, with the same PAW files. A threshold shift is the vacuum step of a blank, which is the same stack with a layer of HfO₂, less this stack's. The learned potential is poor for open 4f shells, so it melted Y in place of Dy, and only the DFT relaxation tells the two apart. There Dy is trivalent, with its 4f electrons held in the core, so their levels are left out of the gap.", "check_against_measurements": "This method missed its check: for six elements, differences between mean shifts were 0.32 V off, where 0.25 was allowed and predicting no change gives 0.44. That supports a large change's direction, and not its size. The other quantities are unchecked. Measured with Dy alone, in other stacks: about −0.25 V from a 1 nm cap, of which an unknown share reached the interface (Van Elshocht et al., Journal of Vacuum Science and Technology B 27, 209, 2009). No measured shift was compared for Tl.", "limits": "There is no silicon channel, gate metal or fixed charge, and the layer was put at the interface by hand. The potentials have no explicit long-range electrostatics. PET-MAD's energies favour large dipoles more than r²SCAN's do, so it probably exaggerates differences between layers. The slab's free faces can set its gap. The melt's height is fixed by an assumed volume for each oxide, which the added thickness mostly repeats.", "note": "This is one small glass. Its step scatters from glass to glass by 0.6 to 1.2 V, depending on the layer, so only the mean of many is a prediction. A state's shares are as our DFT code divides it among the atoms, and another division would give other shares.", "caution": "Some of these results are doubtful; see the notes after them.", "zero_of_the_shifts": "The blank only adds HfO₂ to HfO₂, which should shift nothing, yet its vacuum step lies 0.26 ± 0.05 V from that of the stack with no layer, for an unknown cause. So the zero of these shifts is unsure by about that much, and those from the blank were mostly more negative than the measured ones.", "threshold_shift_of_all_cells_V": {"mean": -0.504, "standard_error": 0.078, "cells": 124, "mean_from_the_stack_with_no_layer": -0.222}, "r2SCAN": {"vacuum_step_hafnia_less_silica_eV": -0.898, "slab_gap_eV": 3.93, "highest_filled_state_shares": {"O": 0.92, "Si": 0.01, "Hf": 0.02, "Dy": 0.04, "Tl": 0.02}, "lowest_empty_state_shares": {"O": 0.39, "Si": 0.0, "Hf": 0.61, "Dy": 0.0, "Tl": 0.0}, "threshold_shift_V": -0.747, "largest_force_left_eV_per_angstrom": 0.074, "dopants": {"Dy": {"effective_coordination_number": 5.37, "oxygen_bond_angstrom": 2.257, "share_of_its_oxygens_on_Si": 0.43, "share_of_its_oxygens_on_Hf": 0.52}, "Tl": {"effective_coordination_number": 3.02, "oxygen_bond_angstrom": 2.667, "share_of_its_oxygens_on_Si": 0.33, "share_of_its_oxygens_on_Hf": 0.67}}, "Si_O_Si_bridges": 44, "oxygens_on_one_Si": 8, "O_O_bonds": 0}, "structure_from_the_learned_potentials": {"cell_angstrom": [10.5, 10.5, 29.0], "elements": "O O O O O O Si Si Si O O O Si O Si Si Si Si O O O O O Si O O O Si O O Si O O O Si O O O Si O O Si O O O O O Si Si O Si O O O O O Si O O Si O Si O Si Si Si O O Si O O O O Hf Hf O Hf Hf O O Hf O O O Hf O O O O O O O Hf O Hf O O O O O Hf Hf O O O Hf Hf Hf O Hf O Hf O O O Hf O Hf O O O O O Hf O O O O O Hf O O Hf O Hf O O O Hf O O Hf Hf O Dy O Dy Tl O O O Dy O Dy O Dy O Dy O Tl O O", "tags": "110011000000110100011000011101011011011011000001000010111000010101010111122221121222212121222121212221222112111121121212212111122212111111112212111111111111111111", "positions_angstrom": [[2.459, 3.896, 16.269], [0.915, 9.651, 12.474], [2.245, 6.961, 5.844], [9.739, 0.756, 5.058], [0.624, 1.238, 10.907], [7.338, 10.09, 9.642], [4.377, 3.445, 6.626], [8.325, 4.834, 6.406], [2.793, 5.748, 6.773], [3.972, 4.904, 5.994], [1.731, 2.239, 8.696], [9.006, 8.667, 5.386], [4.857, 9.274, 11.209], [2.925, 5.864, 10.549], [6.05, 4.673, 8.634], [7.584, 0.004, 11.186], [5.438, 9.182, 6.462], [8.047, 7.608, 6.183], [8.058, 1.578, 6.829], [2.146, 3.41, 11.107], [0.461, 5.316, 11.689], [2.16, 9.079, 7.595], [0.265, 2.458, 6.634], [9.608, 6.411, 8.417], [4.755, 3.789, 8.186], [6.752, 3.787, 9.839], [2.602, 5.405, 13.077], [2.739, 2.402, 15.704], [3.973, 8.956, 5.787], [8.448, 4.107, 11.73], [6.451, 1.424, 6.706], [7.428, 1.616, 11.329], [3.936, 2.532, 14.442], [10.213, 9.863, 7.265], [9.694, 4.717, 10.856], [10.29, 3.515, 9.94], [1.187, 9.284, 5.187], [5.511, 5.988, 9.368], [5.578, 3.021, 14.078], [9.506, 5.06, 7.519], [9.241, 5.976, 9.926], [2.08, 4.956, 11.642], [5.422, 9.258, 8.105], [1.712, 4.614, 7.244], [3.032, 2.526, 6.512], [6.487, 8.022, 6.056], [5.645, 2.652, 5.994], [4.012, 6.586, 9.574], [9.346, 2.083, 5.968], [3.34, 6.514, 8.085], [2.411, 8.58, 6.059], [6.914, 4.845, 7.253], [6.37, 9.621, 11.96], [8.411, 7.38, 7.792], [0.52, 9.407, 9.766], [9.088, 10.104, 11.56], [1.104, 2.571, 10.163], [0.404, 7.352, 8.188], [8.251, 6.157, 5.469], [1.647, 2.975, 7.267], [6.047, 0.08, 5.903], [0.188, 10.194, 11.165], [5.942, 1.275, 8.239], [7.099, 3.218, 11.332], [10.173, 9.781, 5.644], [5.874, 10.438, 9.053], [8.738, 3.546, 5.484], [4.778, 0.065, 10.225], [0.667, 8.96, 8.209], [5.909, 3.33, 12.46], [3.354, 1.41, 16.913], [6.314, 1.682, 14.556], [9.982, 8.889, 18.022], [2.07, 4.48, 22.41], [9.067, 4.474, 22.416], [0.318, 0.339, 22.118], [0.323, 7.064, 23.511], [7.325, 8.535, 19.81], [5.598, 9.514, 20.39], [7.321, 5.589, 22.131], [9.05, 0.338, 17.994], [7.321, 0.34, 22.125], [5.572, 5.92, 23.942], [0.302, 3.06, 21.927], [3.819, 1.811, 23.511], [3.431, 6.558, 19.001], [2.068, 0.671, 23.928], [2.78, 9.697, 14.677], [5.566, 3.108, 23.896], [1.998, 9.209, 20.017], [2.078, 8.364, 23.874], [3.837, 8.313, 21.923], [0.314, 1.812, 23.51], [0.284, 4.008, 18.222], [3.828, 7.066, 23.51], [7.306, 9.678, 18.187], [9.073, 8.361, 23.888], [9.311, 6.29, 16.756], [2.074, 5.924, 23.934], [2.061, 3.11, 23.877], [5.573, 9.725, 22.406], [0.069, 8.199, 19.798], [9.069, 0.666, 23.936], [3.822, 0.34, 22.116], [5.578, 8.362, 23.886], [7.339, 2.895, 19.594], [0.384, 7.561, 16.621], [5.572, 4.475, 22.419], [1.687, 9.27, 16.973], [3.917, 2.916, 19.892], [2.059, 4.193, 20.191], [5.402, 5.532, 18.483], [5.564, 0.665, 23.934], [5.527, 1.817, 19.404], [0.648, 6.545, 18.77], [7.317, 1.812, 23.518], [2.356, 1.629, 19.8], [9.068, 9.725, 22.409], [5.374, 9.7, 15.807], [9.076, 5.918, 23.94], [3.827, 3.061, 21.93], [3.938, 7.314, 14.413], [3.825, 5.588, 22.126], [2.242, 0.196, 18.268], [7.563, 1.856, 17.726], [5.577, 4.266, 20.315], [3.948, 4.098, 18.269], [9.06, 3.109, 23.894], [7.315, 3.058, 21.933], [2.071, 9.73, 22.403], [9.093, 9.558, 20.324], [0.319, 5.586, 22.125], [4.011, 8.286, 19.825], [9.015, 1.721, 19.773], [0.349, 2.676, 19.77], [9.118, 4.182, 20.262], [0.452, 1.124, 18.302], [9.391, 0.367, 16.061], [2.11, 5.098, 18.135], [5.067, 6.367, 16.739], [0.317, 8.311, 21.925], [7.325, 7.066, 23.518], [9.234, 5.431, 18.568], [7.327, 8.31, 21.928], [3.729, 8.331, 16.305], [2.103, 6.456, 16.555], [3.724, 5.311, 15.029], [7.11, 6.787, 15.15], [8.776, 7.018, 19.734], [4.43, 7.97, 10.338], [5.729, 4.409, 14.833], [0.66, 10.328, 14.774], [7.307, 4.619, 18.334], [5.744, 0.567, 17.458], [4.048, 9.586, 18.29], [4.658, 0.084, 14.067], [5.843, 7.182, 19.504], [2.281, 7.973, 13.255], [3.837, 9.374, 12.392], [8.699, 2.726, 15.49], [0.494, 8.048, 14.741], [1.452, 1.788, 15.025]]}, "structure_after_r2SCAN": {"cell_angstrom": [10.5, 10.5, 29.0], "elements": "O O O O O O Si Si Si O O O Si O Si Si Si Si O O O O O Si O O O Si O O Si O O O Si O O O Si O O Si O O O O O Si Si O Si O O O O O Si O O Si O Si O Si Si Si O O Si O O O O Hf Hf O Hf Hf O O Hf O O O Hf O O O O O O O Hf O Hf O O O O O Hf Hf O O O Hf Hf Hf O Hf O Hf O O O Hf O Hf O O O O O Hf O O O O O Hf O O Hf O Hf O O O Hf O O Hf Hf O Dy O Dy Tl O O O Dy O Dy O Dy O Dy O Tl O O", "tags": "110011000000110100011000011101011011011011000001000010111000010101010111122221121222212121222121212221222112111121121212212111122212111111112212111111111111111111", "positions_angstrom": [[2.892, 3.857, 16.269], [1.058, 9.627, 12.459], [2.245, 6.961, 5.844], [9.739, 0.756, 5.058], [0.685, 1.248, 10.935], [7.394, 10.074, 9.6], [4.377, 3.445, 6.626], [8.325, 4.834, 6.406], [2.793, 5.748, 6.773], [3.972, 4.904, 5.994], [1.731, 2.239, 8.696], [9.006, 8.667, 5.386], [4.942, 9.284, 11.196], [2.958, 5.89, 10.556], [6.05, 4.673, 8.634], [7.694, 0.006, 11.136], [5.438, 9.182, 6.462], [8.047, 7.608, 6.183], [8.058, 1.578, 6.829], [2.209, 3.416, 11.11], [0.538, 5.32, 11.709], [2.16, 9.079, 7.595], [0.265, 2.458, 6.634], [9.608, 6.411, 8.417], [4.755, 3.789, 8.186], [6.821, 3.794, 9.788], [2.737, 5.39, 13.08], [3.127, 2.354, 15.72], [3.973, 8.956, 5.787], [8.519, 4.121, 11.706], [6.451, 1.424, 6.706], [7.58, 1.623, 11.219], [4.259, 2.465, 14.421], [10.213, 9.863, 7.265], [9.775, 4.738, 10.865], [10.358, 3.538, 9.941], [1.187, 9.284, 5.187], [5.518, 5.988, 9.364], [5.856, 2.965, 14.0], [9.506, 5.06, 7.519], [9.298, 5.991, 9.937], [2.155, 4.96, 11.662], [5.422, 9.258, 8.105], [1.712, 4.614, 7.244], [3.032, 2.526, 6.512], [6.487, 8.022, 6.056], [5.645, 2.652, 5.994], [4.03, 6.606, 9.569], [9.346, 2.083, 5.968], [3.34, 6.514, 8.085], [2.411, 8.58, 6.059], [6.914, 4.845, 7.253], [6.468, 9.652, 11.932], [8.411, 7.38, 7.792], [0.572, 9.423, 9.757], [9.18, 10.075, 11.537], [1.156, 2.579, 10.179], [0.404, 7.352, 8.188], [8.251, 6.157, 5.469], [1.647, 2.975, 7.267], [6.047, 0.08, 5.903], [0.288, 10.188, 11.18], [5.942, 1.275, 8.239], [7.206, 3.213, 11.261], [10.173, 9.781, 5.644], [5.92, 10.432, 9.04], [8.738, 3.546, 5.484], [4.846, 0.074, 10.22], [0.667, 8.96, 8.209], [6.012, 3.287, 12.365], [3.786, 1.359, 16.892], [6.654, 1.638, 14.397], [10.4, 8.852, 17.999], [2.543, 4.444, 22.368], [9.54, 4.438, 22.374], [0.792, 0.303, 22.077], [0.797, 7.028, 23.47], [7.793, 8.494, 19.777], [6.07, 9.469, 20.349], [7.795, 5.553, 22.09], [9.487, 0.316, 17.99], [7.795, 0.304, 22.084], [6.046, 5.884, 23.901], [0.776, 3.024, 21.886], [4.293, 1.775, 23.47], [3.902, 6.526, 18.944], [2.542, 0.635, 23.887], [3.11, 9.66, 14.698], [6.04, 3.072, 23.854], [2.475, 9.181, 19.99], [2.552, 8.328, 23.833], [4.311, 8.277, 21.881], [0.788, 1.776, 23.469], [0.738, 3.978, 18.196], [4.302, 7.03, 23.469], [7.755, 9.644, 18.157], [9.547, 8.325, 23.847], [9.724, 6.278, 16.75], [2.548, 5.888, 23.893], [2.535, 3.074, 23.836], [6.047, 9.689, 22.365], [0.529, 8.172, 19.763], [9.543, 0.63, 23.894], [4.296, 0.304, 22.075], [6.052, 8.326, 23.844], [7.783, 2.874, 19.545], [0.806, 7.528, 16.615], [6.046, 4.439, 22.377], [2.128, 9.195, 17.008], [4.382, 2.89, 19.852], [2.525, 4.171, 20.151], [5.85, 5.496, 18.399], [6.038, 0.629, 23.892], [5.978, 1.779, 19.38], [1.109, 6.526, 18.729], [7.791, 1.776, 23.476], [2.822, 1.603, 19.766], [9.542, 9.689, 22.367], [5.76, 9.653, 15.756], [9.55, 5.882, 23.898], [4.301, 3.025, 21.888], [4.28, 7.294, 14.323], [4.299, 5.552, 22.085], [2.694, 0.142, 18.264], [7.987, 1.824, 17.69], [6.037, 4.247, 20.262], [4.404, 4.062, 18.228], [9.534, 3.073, 23.852], [7.789, 3.022, 21.891], [2.545, 9.693, 22.361], [9.559, 9.538, 20.281], [0.793, 5.55, 22.084], [4.492, 8.245, 19.784], [9.459, 1.707, 19.729], [0.808, 2.645, 19.734], [9.579, 4.149, 20.227], [0.904, 1.066, 18.307], [9.799, 0.357, 16.058], [2.567, 5.067, 18.099], [5.467, 6.294, 16.644], [0.791, 8.275, 21.884], [7.799, 7.029, 23.476], [9.69, 5.4, 18.545], [7.801, 8.274, 21.886], [4.13, 8.279, 16.269], [2.529, 6.409, 16.495], [4.056, 5.291, 14.946], [7.486, 6.647, 15.056], [9.254, 6.989, 19.717], [4.473, 7.98, 10.342], [6.054, 4.36, 14.732], [0.994, 10.326, 14.737], [7.764, 4.593, 18.285], [6.179, 0.493, 17.446], [4.514, 9.542, 18.25], [4.996, 0.033, 14.043], [6.319, 7.169, 19.371], [2.541, 7.95, 13.266], [3.96, 9.422, 12.392], [9.028, 2.664, 15.436], [0.856, 8.042, 14.745], [1.812, 1.752, 15.087]]}, "notes_on_the_results": {"known_limit": "Where our DFT code holds a lanthanide's 4f shell in the core, it uses pslibrary's PAW files with an added f projector. That projector was set by agreement with VASP, so a repeat in VASP isn't wholly independent. "}, "run_times": ["melt and quench of 2 cells with the learned potential PET-MAD, 64 runs (162 atoms): 2,609 to 7,715 s each on 4 vCPUs (AMD EPYC, Intel Xeon).", "r²SCAN relaxation in our DFT code, 124 runs (162 atoms): 99 to 851 s each on 16 vCPUs (AMD EPYC, Intel Xeon).", "HSE06 single point in our DFT code, 4 runs (162 atoms): 441 to 795 s each on 16 vCPUs (AMD EPYC, Intel Xeon)."]}